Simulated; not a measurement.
{"formula": "C7H8N2OS", "space_group": "P2_1/c", "property": "refractive index and optical absorption", "method": {"name": "r²SCAN+rVV10 by independent particles, moved to HSE06's gap, without excitons, local fields, phonons or spin–orbit coupling", "program": "dft", "known_error": "In our tests on three crystals of molecules or rare-gas atoms the refractive index was 6 to 9% too high, partly because their relaxed cells are denser than the measured ones."}, "notes": ["Local fields, which are strong in a molecule or a molecular ion, would lower the index most along its bonds, and can halve the birefringence, though they hardly changed a carbonate's.", "The onsets rest on HSE06's gap, which is too narrow in such crystals, and leave out excitons, which lower a real edge and so take back much of that error, or reverse it. In our two tests, that gap lay 0.3 and 0.4 eV above the measured edge of absorption.", "Coordinates of k are in the reciprocal axes of the conventional cell.", "The remaining notes are on the crystal's structure and ground state.", "In a crystal of molecules, the gap in r²SCAN+rVV10 was typically 35 to 45% narrower than by G₀W₀ in our tests."], "structure": {"cell": {"a": 5.592, "b": 8.71, "c": 15.332, "beta": 97.2}, "sites": [["C", "4e", 0.0215, 0.0073, 0.3466], ["C", "4e", 0.042, 0.5278, 0.2516], ["C", "4e", 0.1343, 0.1079, 0.2011], ["C", "4e", 0.1648, 0.6214, 0.1867], ["C", "4e", 0.2743, 0.1425, 0.0605], ["C", "4e", 0.4318, 0.1913, 0.9385], ["C", "4e", 0.4115, 0.7259, 0.0051], ["H", "4e", -0.0148, 0.007, 0.0824], ["H", "4e", 0.0373, 0.0991, 0.6265], ["H", "4e", 0.1169, 0.7419, 0.1815], ["H", "4e", 0.1489, 0.0613, 0.7868], ["H", "4e", 0.1963, 0.0507, 0.3742], ["H", "4e", 0.2597, 0.6583, 0.0197], ["H", "4e", 0.3528, 0.5951, 0.1844], ["H", "4e", 0.436, 0.1833, 0.8684], ["O", "4e", 0.2863, 0.1976, 0.2369], ["N", "4e", 0.1202, 0.0781, 0.113], ["N", "4e", 0.2528, 0.1171, 0.9754], ["S", "4e", 0.4865, 0.7395, 0.8998]], "relaxed_in": "r²SCAN+rVV10", "starting_structure": "a measured one from the Crystallography Open Database"}, "values": {"refractive_index_at_long_wavelengths": 1.78, "electronic_permittivity": 3.17, "refractive_index_at_589_nm": 1.82, "refractive_index_at_589_nm_by_polarisation": {"along b": 1.69, "at 24° from a": 1.77, "at 17° from c": 2.0}, "birefringence_at_long_wavelengths": 0.266, "birefringence_at_589_nm": 0.306, "abbe_number": 24, "onset_of_direct_absorption_at_1_per_μm_eV": 4.48, "onset_above_band_gap_eV": 0.04, "onset_of_direct_absorption_at_10_per_μm_eV": 4.48, "direct_absorption_at_589_nm_per_μm": 0, "efficiency_of_an_ideal_solar_cell_0.5_μm_thick_by_direct_absorption_percent": 0.0}, "ground_state": {"method": "r²SCAN+rVV10", "program": "dft", "energy_above_hull_meV_per_atom": 228, "magnetic_order": "none"}, "notes_on_the_results": {"notes": ["Every transition is moved up by 0.80 eV, which makes the least direct gap 4.48 eV, as in HSE06. The band gap in HSE06 is 4.44 eV, and without phonons nothing is absorbed between the two.", "The transition across r²SCAN+rVV10's least direct gap, at the zone-boundary point k = (0.5, 0, 0), is allowed: its Kane energy 2|p|²/m is 1.14 eV, as a mean over polarisations. That is summed over the 2 transitions within about 0.03 eV of the lowest. Another strong transition lies only 0.04 eV higher, and isn't counted.", "Some polarisation reaches 1 per μm at 4.48 eV, and at 4.77 eV all of them do, a spread of 0.29 eV. The first polarisation lies at 39° from a and the last at 47° from c, 89° apart.", "Up to 11 eV, the mean ε₂, smoothed by 0.1 eV, has peaks of 3.9 at 4.8 eV, 4.4 at 6.1 eV, 3.1 at 7.5 eV and 3.0 at 8.0 eV.", "The remaining notes are on the crystal's structure and ground state.", "Its volume ends 8% smaller than in the measured structure from which it began. The calculation leaves out thermal and zero-point expansion."]}, "run_times": {"this_property": ["HSE06 single point with band energies (76 atoms, 18 k-points, bands at 6 k-points): 1.7 min on 32 vCPUs (Intel Xeon).", "r²SCAN+rVV10 single point with independent-particle optics (76 atoms, 30 k-points, 297 bands, k·p interpolation between the k-points): 98 s on 16 vCPUs (Intel Xeon).", "r²SCAN+rVV10 single point with independent-particle optics (76 atoms, 30 k-points, 1 k-point for the optics, 114 empty bands): 65 s on 16 vCPUs (Intel Xeon).", "Together these used 98 vCPU-minutes."]}}